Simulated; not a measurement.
{"formula": "Sr3Co2O4Cl2", "space_group": "I4/mmm", "property": "refractive index and optical absorption", "method": {"name": "r²SCAN+U by independent particles, moved to HSE06's gap, without excitons, local fields, phonons or spin–orbit coupling", "program": "dft", "known_error": "We have no test on magnets, and in our tests on 54 other crystals with direct gaps over 1.2 eV, it missed the refractive index measured below the gap by 3% on average."}, "notes": ["Those differ slightly, which adds to the error of any difference between the runs, and can by itself fail a check.", "In a magnet one shift for all transitions is crude, and those within an ion's own shell, which colour many such crystals, are missing.", "The onsets share the error of HSE06's gap. In our tests on 44 magnetic insulators of 3d metals, HSE06 missed the measured gap, mostly an edge of absorption, by 0.7 eV on average, and was usually too wide.", "The remaining notes are on the crystal's structure and ground state.", "In our tests on oxides, the gap in r²SCAN with a U missed measured ones by 0.5 eV on average, and was about as often too wide as too narrow.", "r²SCAN+U can choose the wrong magnetic order, or give one to a crystal that really has none."], "values": {"refractive_index_at_long_wavelengths": 1.96, "electronic_permittivity": 3.84, "refractive_index_at_589_nm": 2.02, "refractive_index_at_589_nm_by_polarisation": {"across c": 2.03, "along c": 1.99}, "birefringence_at_long_wavelengths": 0.031, "birefringence_at_589_nm": 0.04, "abbe_number": 21, "onset_of_direct_absorption_at_1_per_μm_eV": 3.33, "onset_above_band_gap_eV": 0.42, "onset_of_direct_absorption_at_10_per_μm_eV": 4.48, "direct_absorption_at_589_nm_per_μm": 0, "efficiency_of_an_ideal_solar_cell_0.5_μm_thick_by_direct_absorption_percent": 1.7}, "structure": {"cell": {"a": 4.013, "c": 22.365}, "sites": [["Sr", "2a", 0, 0, 0], ["Sr", "4e", 0, 0, 0.1505], ["Co", "4e", 0, 0, 0.4249], ["O", "8g", 0, 0.5, 0.0768], ["Cl", "4e", 0, 0, 0.2973]], "relaxed_in": "r²SCAN+U (U = 2.3 eV on Co)", "starting_structure": "a calculated one from the Materials Project"}, "ground_state": {"method": "r²SCAN+U", "program": "dft", "energy_above_hull_meV_per_atom": 26, "magnetic_order": "antiferromagnetic"}, "notes_on_the_results": {"notes": ["Every transition is moved up by 0.98 eV, which makes the least direct gap 3.31 eV, as in HSE06. The band gap in HSE06 is 2.92 eV, and without phonons nothing is absorbed between the two.", "The transition across r²SCAN+U's least direct gap is weak: its Kane energy 2|p|²/m is 0.07 eV, as a mean over polarisations (0.11 across c and 0.00 along c). The first transition at that point whose mean Kane energy is 1 eV or more lies 1.34 eV higher.", "Some polarisation reaches 1 per μm at 3.32 eV, and at 3.48 eV all of them do, a spread of 0.16 eV. By axis, it is first reached at 3.32 eV across c and 3.48 eV along c.", "Up to 10 eV, the mean ε₂, smoothed, has peaks of 0.70 at 3.8 eV and 2.9 at 4.7 eV.", "Sunlight (AM1.5G) offers 2.4 mA/cm² above the band gap of 2.92 eV, of which a film 500 nm thick on a mirror, with no reflection at its front, absorbs 0.7 by direct transitions. With only the radiative loss of a perfect absorber with that gap, a film's efficiency would be 1.7%. With so indirect a gap a real film also absorbs with a phonon's help, as silicon does, and could be far more efficient."]}, "run_times": {"this_property": ["HSE06 single point with band energies (22 atoms, 20 k-points, bands at 5 k-points, spin-polarised): 45 s on 16 vCPUs (AMD EPYC).", "PBEsol+U single point, 2 runs (22 atoms, 9 k-points, spin-polarised): 8 to 9 s each on 4 vCPUs (AMD EPYC).", "PBEsol+U search for the lowest filling of the orbitals (22 atoms, 9 k-points, spin-polarised, light settings): 2.3 min on 4 vCPUs (AMD EPYC).", "HSE06 single point with band energies (22 atoms, 20 k-points, bands at 5 k-points, spin-polarised): 5.3 min on 16 vCPUs (AMD EPYC).", "r²SCAN+U single point with independent-particle optics, 2 runs (22 atoms, 100 k-points, spin-polarised): 88 s (1 k-point for the optics, 83 empty bands) and 23 min (124 empty bands) on 16 vCPUs (AMD EPYC).", "Together these used 8.2 vCPU-hours."]}}